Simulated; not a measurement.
{"formula": "ZrPdCu4", "space_group": "F-43m", "property": "orbital make-up of the electronic states", "method": {"name": "r²SCAN, with Löwdin's projections of the states", "program": "our DFT code", "known_error": "In our tests on 61 crystals, our DFT code and VASP agreed within 0.05 eV on a centre and 1 point on a share nine times in ten, but another choice of orbitals often changes a share by 10 to 60% of itself, and typically moves a centre by 0.1 eV, or by 0.3 for an early metal's d and 0.7 for a metal's p."}, "notes": ["Our DFT code projects the states on free atoms' orbitals, made orthogonal by Löwdin's method, and our own script averages over energy, so counts and shares are approximate.", "A shell's centre is the mean energy of the middle 80% of its filled states, over all its element's atoms, and its marks are the means around their 10% and 90% points. Its count includes its share of the bonds, so a formally empty shell has one too.", "Energies are from the Fermi level, and states are counted down to −12 eV, or −17 for Zr 4d. A shell may have gaps between its marks, so its centre is a mean and needn't be a level. Weight in a distant band can pull a mark far out, and the centre too.", "Densities of states are of both spins, and are converged to about 5%, except beside narrow peaks and in dips. Those at the Fermi level are averaged over about 0.1 eV, so beside a steep edge they take in its tail."], "caution": "Some of these results are doubtful; see the notes after them.", "structure": {"cell": {"a": 6.862}, "sites": [["Zr", "4a", 0, 0, 0], ["Pd", "4c", 0.25, 0.25, 0.25], ["Cu", "16e", 0.6243, 0.6243, 0.6243]], "relaxed_in": "r²SCAN", "starting_structure": "a calculated one from the Open Quantum Materials Database"}, "values": {"filled_shells": {"Zr 4d": {"electrons_per_atom": 3.2, "centre_eV": -2.6, "lower_mark_eV": -5.4, "upper_mark_eV": -0.3}, "Pd 4d": {"electrons_per_atom": 9.3, "centre_eV": -3.11, "lower_mark_eV": -4.8, "upper_mark_eV": -1.7}, "Cu 3d": {"electrons_per_atom": 9.7, "centre_eV": -3.23, "lower_mark_eV": -4.6, "upper_mark_eV": -1.9}}, "states_at_the_fermi_level_per_eV_per_atom": 0.3, "mean_states_per_eV_per_atom_in_ranges_from_the_fermi_level": {"−1.5 to 0 eV": 0.43, "−0.3 to 0 eV": 0.53, "0 to 0.3 eV": 0.3, "0 to 1.5 eV": 0.3}, "shares_at_the_fermi_level_percent": {"Zr 4d": 25, "Cu 3d": 24, "Pd 4d": 5, "the rest": 46}, "states_at_the_fermi_level_per_eV_per_atom_of_its_element": {"Zr 4d": 0.46, "Pd 4d": 0.088, "Cu 3d": 0.11}}, "ground_state": {"method": "r²SCAN", "program": "our DFT code", "energy_above_hull_meV_per_atom": 0, "magnetic_order": "none"}, "notes_on_the_results": {"notes": ["Within 1.5 eV of the Fermi level the density of states, per eV and atom and averaged over about 0.1 eV, is highest (0.63) at −0.25 eV. It stays above half of that from −0.78 to −0.03 eV. Within 1.5 eV of the Fermi level it is lowest (0.012) at +1.10 eV.", "The rest of the states lies in shells that aren't named, such as most elements' outer s, or in no orbital, as between the atoms. At the Fermi level it is so large that the named shells are a poor description. Most metals' empty p shells aren't projected on, so their neighbours' counts and shares take in part of that weight."]}, "run_times": {"this_property": ["Our DFT code, r²SCAN single point with density of states (6 atoms, 9×9×9 k-mesh, 17×17×17 k-mesh for the density of states): 26 s on 4 vCPUs (AMD EPYC)."]}}